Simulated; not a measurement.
{"formula": "InCrSe3", "space_group": "Cmc2_1", "property": "one free layer's structure and bands, and the energy to peel it off the crystal", "method": {"name": "r²SCAN+rVV10, with HSE06 for the gap that is marked so", "program": "dft", "known_error": "Layers with moments or a Hubbard U are all but untested against measurement, and in our tests of r²SCAN+rVV10 on others its exfoliation energies lay within the wide scatter of measurements for three crystals and 35% under the one measurement for a fourth, the gaps of 11 monolayers were on average a fifth narrower than tunnelling spectra give on a substrate (which itself narrows them), and the ionisation energies of three dichalcogenides were within 0.15 eV of the usual values on a substrate, so that with the narrow gaps their affinities came out 0.4 to 0.6 eV too large, while wide-gap BN's ionisation energy was 1.5 eV too small. Those tests were all without HSE06."}, "notes": ["The gap is called direct or indirect in the zone of the layer's magnetic cell.", "X lies along the layer's a, and Y along its b.", "The layer is polar, so its ionisation energies and affinities are for its lower face and then its upper one, by the heights in its structure.", "The layer's values leave out spin–orbit coupling.", "The free layer keeps the order of spins that it has within the crystal, and no other was tried.", "The shortest contact between the crystal's layers is Se–Se.", "The layer was relaxed with about 14 Å of vacuum between its images, keeping its symmetry, and wasn't tested for distortions or unstable vibrations. Its cell is converged to about 0.3% by its stress, with any steps made between relaxations in fixed cells.", "The space group and the ground state are the bulk crystal's, as are the sizes of the errors in the later notes, though their warnings about the method hold for the layer too.", "The remaining notes are on the crystal's structure and ground state.", "Without a U, the gap in r²SCAN+rVV10 of a compound with moments on an open d shell can be several times too narrow.", "r²SCAN+rVV10 can choose the wrong magnetic order, or give one to a crystal that really has none."], "caution": "Some of these results are doubtful; see the notes after them.", "structure": {"free_layer": {"layer_group_in_its_standard_setting": "pm2_1n", "cell": {"a": 3.89, "b": 12.861, "gamma": 90.0}, "columns": ["element", "x", "y", "height_Å", "moment_within_its_sphere_μB"], "atoms": [["In", 0.0, 0.0279, -2.379, 0.0], ["In", 0.0, 0.5279, -2.379, 0.0], ["In", 0.5, 0.2779, 2.379, 0.0], ["In", 0.5, 0.7779, 2.379, 0.0], ["Cr", 0.5, 0.3041, -1.495, 2.95], ["Cr", 0.5, 0.8041, -1.495, -2.95], ["Cr", 0.0, 0.0541, 1.495, 2.96], ["Cr", 0.0, 0.5541, 1.495, -2.96], ["Se", 0.5, 0.4297, -3.503, -0.06], ["Se", 0.5, 0.9297, -3.503, 0.06], ["Se", 0.0, 0.2226, -2.767, -0.1], ["Se", 0.0, 0.7226, -2.767, 0.1], ["Se", 0.0, 0.4032, -0.266, -0.04], ["Se", 0.0, 0.9032, -0.266, 0.04], ["Se", 0.5, 0.1532, 0.266, -0.09], ["Se", 0.5, 0.6532, 0.266, 0.09], ["Se", 0.5, 0.4726, 2.767, 0.1], ["Se", 0.5, 0.9726, 2.767, -0.1], ["Se", 0.0, 0.1797, 3.503, -0.04], ["Se", 0.0, 0.6797, 3.503, 0.04]], "relaxed_in": "r²SCAN+rVV10"}, "bulk_crystal": {"cell": {"a": 3.905, "b": 18.91, "c": 6.428}, "sites": [["In", "4a", 0, 0.1209, 0], ["Cr", "4a", 0, 0.3282, 0.0549], ["Se", "4a", 0, 0.1052, 0.3914], ["Se", "4a", 0, 0.2345, 0.7572], ["Se", "4a", 0, 0.4363, 0.2997]], "relaxed_in": "r²SCAN+rVV10", "starting_structure": "a calculated one from the Alexandria database"}}, "values": {"exfoliation_energy_meV_per_Å2": 20.2, "exfoliation_energy_meV_per_atom": 51, "layer_band_gap_eV": 1.21, "layer_gap_is_direct": false, "layer_least_direct_gap_eV": 1.53, "layer_valence_top_at": "Γ", "layer_conduction_bottom_at": "X", "layer_band_gap_hse06_eV": 1.7, "layer_ionisation_energy_eV": [6.06, 6.09], "layer_electron_affinity_eV": [4.85, 4.87], "layer_step_in_vacuum_level_eV": 0.03, "layer_magnetic_order": "antiferromagnetic", "layer_thickness_between_outermost_nuclei_Å": 7.01, "layer_strain_when_freed_percent": {"least": -0.4, "greatest": 0.0}, "layer_spacing_in_the_crystal_Å": 9.46, "shortest_contact_between_layers_Å": 3.79}, "ground_state": {"method": "r²SCAN+rVV10", "program": "dft", "energy_above_hull_meV_per_atom": 33, "magnetic_order": "antiferromagnetic"}, "notes_on_the_results": {"notes": ["Where the edges lie is less sure than the gap, since other valleys may come close.", "In HSE06, by the DFT code, at the same positions and without spin–orbit coupling or a dipole correction, the layer's gap is 1.70 eV. The crystal's gap in HSE06 is 1.27 eV.", "The cell given is the layer's magnetic one, with 2 times the area of its chemical cell."]}, "run_times": {"this_property": ["r²SCAN+rVV10 single point, 8 runs (20 atoms, spin-polarised): from 17 s (12 k-points, cell with vacuum) to 49 s (96 k-points) on 16 vCPUs (AMD EPYC), summing to 4.8 min.", "r²SCAN+rVV10 relaxation in a fixed cell, 4 runs (20 atoms, 24 k-points, spin-polarised, cell with vacuum): from 36 s (4 steps) to 47 s (6 steps) on 16 vCPUs (AMD EPYC), summing to 2.8 min.", "r²SCAN+rVV10 single point with band energies, 2 runs (20 atoms, 12 k-points, spin-polarised, cell with vacuum): 83 s (bands at 50 k-points) and 94 s (bands at 42 k-points) on 16 vCPUs (AMD EPYC).", "HSE06 single point with band energies, 3 runs (20 atoms, spin-polarised): from 61 s (20 k-points, bands at 4 k-points) to 1.8 min (6 k-points, bands at 7 k-points, cell with vacuum) on 32 vCPUs (AMD EPYC), summing to 4.0 min.", "PBEsol+U single point, 7 runs (20 atoms, spin-polarised): from 17 s to 26 s (both of those: 10 k-points) on 4 vCPUs (AMD EPYC), summing to 2.4 min.", "HSE06 single point (20 atoms, 6 k-points, spin-polarised, cell with vacuum): 41 s on 32 vCPUs (AMD EPYC).", "PBEsol+U search for the lowest filling of the orbitals (20 atoms, 10 k-points, spin-polarised, light settings): 25 s on 4 vCPUs (AMD EPYC).", "Together these used 5.5 vCPU-hours."]}}